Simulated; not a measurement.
{"formula": "Sc6NiBi2", "space_group": "P-62m", "property": "magnetic moments under pressure", "method": {"name": "r²SCAN, from cells of slightly less and more volume with the shape and atoms relaxed, at 0 K", "program": "dft", "known_error": "In our tests of r²SCAN on three strongly magnetic metals, the net moment's fall with pressure was within 12% of the measured one in two of them, but three times too small in YFe₂, and in 29 crystals whose d ln m/d ln V was 1 or more, another meta-GGA found no magnetic order in half, and typically differed by a factor of two in the rest."}, "notes": ["The values leave out spin–orbit coupling.", "The remaining notes are on the crystal's structure and ground state.", "r²SCAN can give a metal moments that are too large, or that the real one lacks, and can choose the wrong order."], "values": {"log_moment_slope_with_log_volume": 0.46, "hydrostatic_bulk_modulus_GPa": 72.3}, "structure": {"cell": {"a": 7.802, "c": 3.904}, "sites": [["Sc", "3f", 0.3909, 0, 0], ["Sc", "3g", 0.7684, 0, 0.5], ["Ni", "1a", 0, 0, 0], ["Bi", "2d", "1/3", "2/3", 0.5]], "relaxed_in": "r²SCAN", "starting_structure": "a calculated one from the Open Quantum Materials Database"}, "ground_state": {"method": "r²SCAN", "program": "dft", "energy_above_hull_meV_per_atom": 9, "magnetic_order": "ferromagnetic"}, "notes_on_the_results": {"notes": ["With 2% less and more volume (steps of 0.02 in ln V), and the shape and atoms relaxed, in the same magnetic order, the pressure changes by +1.51 and −1.39 GPa, which is a bulk modulus of 72.3 GPa. Each 1% of volume changes a by 0.29% and c by 0.42%.", "The integral of the spin density's size, which is 0.52 μB per atom, changes by −0.91% when squeezed and by +0.93% when stretched, so d ln m/d ln V is 0.46. The net moment changes by −0.029 and +0.030 μB per formula unit."]}, "run_times": {"this_property": ["r²SCAN relaxation in a fixed cell, 5 runs (9 atoms, 637 k-points, spin-polarised): from 23 s (1 step) to 44 s (3 steps) on 16 vCPUs (AMD EPYC), summing to 2.8 min."]}}